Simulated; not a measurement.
{"series": "Core levels after adsorption of N2 on monoclinic HfO₂(001)", "what_changes": "how the surface is ended", "about": "These values are gathered from the members' own records, and the series may have further members that aren't given here. A pair of members is compared in the methods that have both. The methods disagree on it if two put it in opposite orders, each by more than any stated margin, and it's otherwise too close to tell if one is within that margin. Signs are counted likewise. A percentage is null where the mean size is within the margin. Agreement between methods doesn't show that they're right.", "quantities": [{"quantity": "N 1s binding energy from the clean face's vacuum level, in eV", "methods_and_checks": ["Plane-wave PAW DFT in VASP 6.6.1, as the difference of total energies with and without a core hole, corrected on a surface for the hole's periodic images. Each functional takes the same structure, which r²SCAN+rVV10 in our DFT code relaxed, mostly from a learned potential's proposal. Each element's binding energies are tied to one measured line, so the functionals' agreement on their size shows little, and it's their changes between members that test them. The runs have a frozen core, and on our test molecules r²SCAN's 2p shifts of Al, Si, P and S were on average 6 to 7% larger than all-electron PySCF's, by up to 0.6 eV, and some metals' were off by as large a share or more. A small shift whose initial- and final-state parts nearly cancel can be off by a larger one. A member with unlike atoms of an element gives the sort that its note names. Unless the quantity names an element, that atom can be of another element from one member to the next, as the one that binds comes first. Outside metals each face has its own zero, its vacuum level, so a change of binding energy between faces includes that of their potentials, and spectra wouldn't show it as it stands. Members can differ in their site and coverage, and their own records have the known errors."], "members": [{"member": "bare monoclinic HfO₂(001)", "note": "1s of N in N2, bonded to N, and to Hf of the surface; its own record has a doubt; its sort is unchecked against measurements. Its energy was slow to settle, probably as electrons drifted into a level that the hole pulls down, so every functional's value may include some or all of that transfer. Its values, but for PBEsol's, are from a second start, which stops sooner, with less transfer of electrons, and where a transfer is real the first may be the better.", "HSE06": 408.92, "PBEsol": 408.24}, {"member": "fluorinated monoclinic HfO₂(001), with 7.6 bridging F per nm²", "note": "1s of N in N2, bonded to N, and to Hf of the surface; its own record has a doubt; its sort is unchecked against measurements. Its energy was slow to settle, probably as electrons drifted into a level that the hole pulls down, so every functional's value may include some or all of that transfer. Its values, but for PBEsol's, are from a second start, which stops sooner, with less transfer of electrons, and where a transfer is real the first may be the better.", "HSE06": 409.32}]}, {"quantity": "shift from free N2's N bonded to N, in eV", "methods_and_checks": ["Plane-wave PAW DFT in VASP 6.6.1, as the difference of total energies with and without a core hole, corrected on a surface for the hole's periodic images. Each functional takes the same structure, which r²SCAN+rVV10 in our DFT code relaxed, mostly from a learned potential's proposal. Each element's binding energies are tied to one measured line, so the functionals' agreement on their size shows little, and it's their changes between members that test them. The runs have a frozen core, and on our test molecules r²SCAN's 2p shifts of Al, Si, P and S were on average 6 to 7% larger than all-electron PySCF's, by up to 0.6 eV, and some metals' were off by as large a share or more. A small shift whose initial- and final-state parts nearly cancel can be off by a larger one. A member with unlike atoms of an element gives the sort that its note names. Unless the quantity names an element, that atom can be of another element from one member to the next, as the one that binds comes first. Outside metals each face has its own zero, its vacuum level, so a change of binding energy between faces includes that of their potentials, and spectra wouldn't show it as it stands. Members can differ in their site and coverage, and their own records have the known errors."], "members": [{"member": "bare monoclinic HfO₂(001)", "note": "1s of N in N2, bonded to N, and to Hf of the surface; counted from free N2's N bonded to N; its own record has a doubt; its sort is unchecked against measurements. Its energy was slow to settle, probably as electrons drifted into a level that the hole pulls down, so every functional's value may include some or all of that transfer. Its values, but for PBEsol's, are from a second start, which stops sooner, with less transfer of electrons, and where a transfer is real the first may be the better.", "HSE06": -1.03, "PBEsol": -1.64}, {"member": "fluorinated monoclinic HfO₂(001), with 7.6 bridging F per nm²", "note": "1s of N in N2, bonded to N, and to Hf of the surface; counted from free N2's N bonded to N; its own record has a doubt; its sort is unchecked against measurements. Its energy was slow to settle, probably as electrons drifted into a level that the hole pulls down, so every functional's value may include some or all of that transfer. Its values, but for PBEsol's, are from a second start, which stops sooner, with less transfer of electrons, and where a transfer is real the first may be the better.", "HSE06": -0.63}]}, {"quantity": "shift from the substrate's own line, of a surface atom that the species has changed, in eV", "methods_and_checks": ["Plane-wave PAW DFT in VASP 6.6.1, as the difference of total energies with and without a core hole, corrected on a surface for the hole's periodic images. Each functional takes the same structure, which r²SCAN+rVV10 in our DFT code relaxed, mostly from a learned potential's proposal. Each element's binding energies are tied to one measured line, so the functionals' agreement on their size shows little, and it's their changes between members that test them. The runs have a frozen core, and on our test molecules r²SCAN's 2p shifts of Al, Si, P and S were on average 6 to 7% larger than all-electron PySCF's, by up to 0.6 eV, and some metals' were off by as large a share or more. A small shift whose initial- and final-state parts nearly cancel can be off by a larger one. A member with unlike atoms of an element gives the sort that its note names. Unless the quantity names an element, that atom can be of another element from one member to the next, as the one that binds comes first. Outside metals each face has its own zero, its vacuum level, so a change of binding energy between faces includes that of their potentials, and spectra wouldn't show it as it stands. Members can differ in their site and coverage, and their own records have the known errors."], "members": [{"member": "bare monoclinic HfO₂(001)", "note": "4f7/2 of surface Hf bonded to 5 O, and to N of the species; its sort is unchecked against measurements", "r²SCAN": 0.12, "HSE06": 0.14, "PBEsol": 0.13}, {"member": "fluorinated monoclinic HfO₂(001), with 7.6 bridging F per nm²", "note": "4f7/2 of surface Hf bonded to 4 O and 2 F, and to N of the species; its sort is unchecked against measurements", "r²SCAN": 0.22, "HSE06": 0.23, "PBEsol": 0.22}], "agreement": {"margin": 0.1, "all methods": {"on_each_member's_sign": {"agree": 2, "disagree": 0}, "on_each_pair's_order": {"agree": 0, "disagree": 0, "too_close_to_tell": 1}}, "HSE06 against r²SCAN": {"on_each_member's_sign": {"agree": 2, "disagree": 0}, "on_each_pair's_order": {"agree": 0, "disagree": 0, "too_close_to_tell": 1}, "mean_difference": 0.015, "mean_absolute_difference_as_percent_of_the_mean_size": 8.8, "mean_absolute_difference_in_changes_between_members_as_percent_of_their_mean_size": null}, "PBEsol against r²SCAN": {"on_each_member's_sign": {"agree": 2, "disagree": 0}, "on_each_pair's_order": {"agree": 0, "disagree": 0, "too_close_to_tell": 1}, "mean_difference": 0.005, "mean_absolute_difference_as_percent_of_the_mean_size": 2.9, "mean_absolute_difference_in_changes_between_members_as_percent_of_their_mean_size": null}}}]}